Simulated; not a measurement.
{"series": "A free film of a compound in the phase wurtzite (P6₃mc) with (10-10) faces, 8 layers of cations thick, at its crystal's own lattice, bare", "what_changes": "the compound", "about": "These values are gathered from the members' own records, and the series may have further members that aren't given here. A pair of members is compared in the methods that have both. The methods disagree on it if two put it in opposite orders, each by more than any stated margin, and it's otherwise too close to tell if one is within that margin. Signs are counted likewise. A percentage is null where the mean size is within the margin. Agreement between methods doesn't show that they're right.", "quantities": [{"quantity": "the mean surface energy of its two faces, in J/m²", "methods_and_checks": ["Single points, in VASP unless another code is named, on r²SCAN+rVV10 structures that the learned potential PET-MAD searched, at 0 K with static nuclei. One-shot HSE06 is HSE06's energy and levels on r²SCAN+rVV10's orbitals, without self-consistency. r²SCAN+rVV10's bare surface energies, as means over Wulff shapes, against 17 measured on oxides, nearly all by calorimetry on powders: 28% off on average (our mark is 25%), and 7 are too large in size; the changes between them are 79% off (mark 50%), and 37 of 49 go the right way. This missed our marks. The measurements disagree too: monoclinic ZrO2 has 3.45 J/m² by its heat of solution (Radha et al., 2009), and 1.93 by that of adsorbing water (Drazin and Castro, 2015). r²SCAN+rVV10's shifts of the outer atoms, against 18 from diffraction on TiO2, Al2O3, MgO and ZnO: 64% off on average (our mark is 40%), and 12 are too large in size; 16 of 18 have the right sign. This missed our marks. A search with twice the effort, from another seed, found a lower form, by over 0.02 J/m², in 0 of 40 bare films that keep their phase. The largest gain was 0.00 J/m², or 0% of their mean surface energy. The records give the forms so found, but a film with no such start may have missed as much."], "members": [{"member": "AlN", "r²SCAN+rVV10": 2.643, "r²SCAN": 2.448, "PBEsol": 2.354, "LDA": 2.464, "one-shot HSE06": 2.365}, {"member": "GaN", "r²SCAN+rVV10": 2.096, "r²SCAN": 1.876, "PBEsol": 1.771, "LDA": 1.913, "one-shot HSE06": 1.791}, {"member": "ZnO", "r²SCAN+rVV10": 1.291, "r²SCAN": 1.115, "PBEsol": 0.998, "LDA": 1.135, "one-shot HSE06": 1.007}], "agreement": {"margin": 0.02, "all methods": {"on_each_member's_sign": {"agree": 3, "disagree": 0}, "on_each_pair's_order": {"agree": 3, "disagree": 0}}, "r²SCAN against r²SCAN+rVV10": {"on_each_member's_sign": {"agree": 3, "disagree": 0}, "on_each_pair's_order": {"agree": 3, "disagree": 0}, "mean_difference": -0.197, "mean_absolute_difference_as_percent_of_the_mean_size": 9.8, "mean_absolute_difference_in_changes_between_members_as_percent_of_their_mean_size": 3.3}, "PBEsol against r²SCAN+rVV10": {"on_each_member's_sign": {"agree": 3, "disagree": 0}, "on_each_pair's_order": {"agree": 3, "disagree": 0}, "mean_difference": -0.302, "mean_absolute_difference_as_percent_of_the_mean_size": 15.0, "mean_absolute_difference_in_changes_between_members_as_percent_of_their_mean_size": 2.7}, "LDA against r²SCAN+rVV10": {"on_each_member's_sign": {"agree": 3, "disagree": 0}, "on_each_pair's_order": {"agree": 3, "disagree": 0}, "mean_difference": -0.173, "mean_absolute_difference_as_percent_of_the_mean_size": 8.6, "mean_absolute_difference_in_changes_between_members_as_percent_of_their_mean_size": 2.0}, "one-shot HSE06 against r²SCAN+rVV10": {"on_each_member's_sign": {"agree": 3, "disagree": 0}, "on_each_pair's_order": {"agree": 3, "disagree": 0}, "mean_difference": -0.289, "mean_absolute_difference_as_percent_of_the_mean_size": 14.4, "mean_absolute_difference_in_changes_between_members_as_percent_of_their_mean_size": 2.0}}}, {"quantity": "the film's energy over the compound's usual crystal, in meV per cation", "methods_and_checks": ["Single points, in VASP unless another code is named, on r²SCAN+rVV10 structures that the learned potential PET-MAD searched, at 0 K with static nuclei. One-shot HSE06 is HSE06's energy and levels on r²SCAN+rVV10's orbitals, without self-consistency. r²SCAN+rVV10's bare surface energies, as means over Wulff shapes, against 17 measured on oxides, nearly all by calorimetry on powders: 28% off on average (our mark is 25%), and 7 are too large in size; the changes between them are 79% off (mark 50%), and 37 of 49 go the right way. This missed our marks. The measurements disagree too: monoclinic ZrO2 has 3.45 J/m² by its heat of solution (Radha et al., 2009), and 1.93 by that of adsorbing water (Drazin and Castro, 2015). r²SCAN+rVV10's shifts of the outer atoms, against 18 from diffraction on TiO2, Al2O3, MgO and ZnO: 64% off on average (our mark is 40%), and 12 are too large in size; 16 of 18 have the right sign. This missed our marks. A search with twice the effort, from another seed, found a lower form, by over 0.02 J/m², in 0 of 40 bare films that keep their phase. The largest gain was 0.00 J/m², or 0% of their mean surface energy. The records give the forms so found, but a film with no such start may have missed as much."], "members": [{"member": "AlN", "r²SCAN+rVV10": 317.9, "r²SCAN": 294.3, "PBEsol": 283.1, "LDA": 296.3, "one-shot HSE06": 284.4}, {"member": "GaN", "r²SCAN+rVV10": 270.1, "r²SCAN": 241.8, "PBEsol": 228.3, "LDA": 246.6, "one-shot HSE06": 230.9}, {"member": "ZnO", "r²SCAN+rVV10": 169.2, "r²SCAN": 146.1, "PBEsol": 130.8, "LDA": 148.7, "one-shot HSE06": 132.0}], "agreement": {"margin": 3.0, "all methods": {"on_each_member's_sign": {"agree": 3, "disagree": 0}, "on_each_pair's_order": {"agree": 3, "disagree": 0}}, "r²SCAN against r²SCAN+rVV10": {"on_each_member's_sign": {"agree": 3, "disagree": 0}, "on_each_pair's_order": {"agree": 3, "disagree": 0}, "mean_difference": -25.0, "mean_absolute_difference_as_percent_of_the_mean_size": 9.9, "mean_absolute_difference_in_changes_between_members_as_percent_of_their_mean_size": 3.5}, "PBEsol against r²SCAN+rVV10": {"on_each_member's_sign": {"agree": 3, "disagree": 0}, "on_each_pair's_order": {"agree": 3, "disagree": 0}, "mean_difference": -38.3, "mean_absolute_difference_as_percent_of_the_mean_size": 15.2, "mean_absolute_difference_in_changes_between_members_as_percent_of_their_mean_size": 4.7}, "LDA against r²SCAN+rVV10": {"on_each_member's_sign": {"agree": 3, "disagree": 0}, "on_each_pair's_order": {"agree": 3, "disagree": 0}, "mean_difference": -21.9, "mean_absolute_difference_as_percent_of_the_mean_size": 8.7, "mean_absolute_difference_in_changes_between_members_as_percent_of_their_mean_size": 2.0}, "one-shot HSE06 against r²SCAN+rVV10": {"on_each_member's_sign": {"agree": 3, "disagree": 0}, "on_each_pair's_order": {"agree": 3, "disagree": 0}, "mean_difference": -36.6, "mean_absolute_difference_as_percent_of_the_mean_size": 14.5, "mean_absolute_difference_in_changes_between_members_as_percent_of_their_mean_size": 3.8}}}, {"quantity": "the film's gap, in eV", "methods_and_checks": ["Single points, in VASP unless another code is named, on r²SCAN+rVV10 structures that the learned potential PET-MAD searched, at 0 K with static nuclei. One-shot HSE06 is HSE06's energy and levels on r²SCAN+rVV10's orbitals, without self-consistency. The crystals' ionisation energies in HSE06, one-shot or self-consistent, against 9 from photoemission on oxides and GaN: 7% off on average (our mark is 10%), and 3 are too large in size; the changes between them are 71% off (mark 50%), and 24 of 27 go the right way. This missed our marks. A search with twice the effort, from another seed, found a lower form, by over 0.02 J/m², in 0 of 40 bare films that keep their phase. The largest gain was 0.00 J/m², or 0% of their mean surface energy. The records give the forms so found, but a film with no such start may have missed as much. One-shot gaps are wider than self-consistent ones by 10% in TiO2, 32% in CeO2, and within 5% of them in our other compounds that had both."], "members": [{"member": "AlN", "r²SCAN+rVV10": 3.23, "one-shot HSE06": 4.0}, {"member": "GaN", "r²SCAN+rVV10": 2.01, "one-shot HSE06": 2.91}, {"member": "ZnO", "r²SCAN+rVV10": 1.03, "one-shot HSE06": 2.4}], "agreement": {"margin": 0.05, "one-shot HSE06 against r²SCAN+rVV10": {"on_each_member's_sign": {"agree": 3, "disagree": 0}, "on_each_pair's_order": {"agree": 3, "disagree": 0}, "mean_difference": 1.01, "mean_absolute_difference_as_percent_of_the_mean_size": 48.5, "mean_absolute_difference_in_changes_between_members_as_percent_of_their_mean_size": 27.3}}}, {"quantity": "the crystal's ionisation energy through the film's faces, as their mean, in eV", "methods_and_checks": ["Single points, in VASP unless another code is named, on r²SCAN+rVV10 structures that the learned potential PET-MAD searched, at 0 K with static nuclei. One-shot HSE06 is HSE06's energy and levels on r²SCAN+rVV10's orbitals, without self-consistency. The crystals' ionisation energies in HSE06, one-shot or self-consistent, against 9 from photoemission on oxides and GaN: 7% off on average (our mark is 10%), and 3 are too large in size; the changes between them are 71% off (mark 50%), and 24 of 27 go the right way. This missed our marks. A search with twice the effort, from another seed, found a lower form, by over 0.02 J/m², in 0 of 40 bare films that keep their phase. The largest gain was 0.00 J/m², or 0% of their mean surface energy. The records give the forms so found, but a film with no such start may have missed as much. One-shot gaps are wider than self-consistent ones by 10% in TiO2, 32% in CeO2, and within 5% of them in our other compounds that had both."], "members": [{"member": "AlN", "r²SCAN+rVV10": 6.25, "one-shot HSE06": 6.81}, {"member": "GaN", "r²SCAN+rVV10": 6.05, "one-shot HSE06": 6.6}, {"member": "ZnO", "r²SCAN+rVV10": 6.26, "one-shot HSE06": 7.32}], "agreement": {"margin": 0.05, "one-shot HSE06 against r²SCAN+rVV10": {"on_each_member's_sign": {"agree": 3, "disagree": 0}, "on_each_pair's_order": {"agree": 2, "disagree": 0, "too_close_to_tell": 1}, "mean_difference": 0.723, "mean_absolute_difference_as_percent_of_the_mean_size": 11.7, "mean_absolute_difference_in_changes_between_members_as_percent_of_their_mean_size": 242.9}}}, {"quantity": "the mean surface stress, in N/m", "methods_and_checks": ["Single points, in VASP unless another code is named, on r²SCAN+rVV10 structures that the learned potential PET-MAD searched, at 0 K with static nuclei. One-shot HSE06 is HSE06's energy and levels on r²SCAN+rVV10's orbitals, without self-consistency. It hasn't been checked against measurements. A search with twice the effort, from another seed, found a lower form, by over 0.02 J/m², in 0 of 40 bare films that keep their phase. The largest gain was 0.00 J/m², or 0% of their mean surface energy. The records give the forms so found, but a film with no such start may have missed as much."], "members": [{"member": "AlN", "r²SCAN+rVV10": -1.88}, {"member": "GaN", "r²SCAN+rVV10": -1.59}, {"member": "ZnO", "r²SCAN+rVV10": -1.3}]}, {"quantity": "the polar shift in the film's middle, as a percentage of the crystal's", "methods_and_checks": ["Single points, in VASP unless another code is named, on r²SCAN+rVV10 structures that the learned potential PET-MAD searched, at 0 K with static nuclei. One-shot HSE06 is HSE06's energy and levels on r²SCAN+rVV10's orbitals, without self-consistency. It hasn't been checked against measurements. A search with twice the effort, from another seed, found a lower form, by over 0.02 J/m², in 0 of 40 bare films that keep their phase. The largest gain was 0.00 J/m², or 0% of their mean surface energy. The records give the forms so found, but a film with no such start may have missed as much."], "members": [{"member": "AlN", "r²SCAN+rVV10": 100.0}, {"member": "GaN", "r²SCAN+rVV10": 100.0}, {"member": "ZnO", "r²SCAN+rVV10": 100.0}]}]}